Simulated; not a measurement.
{"formula": "BaSnOTe", "space_group": "Pnma", "property": "refractive index and optical absorption", "method": {"name": "r²SCAN+rVV10 by independent particles, moved to HSE06's gap, without excitons, local fields, phonons or spin–orbit coupling", "program": "dft", "known_error": "In our tests on 54 crystals with direct gaps over 1.2 eV, it missed the refractive index measured below the gap by 3% on average, while Abbe numbers were about a quarter too high, and absorption near the edge was often only half the measured."}, "notes": ["If p, d or f levels of Te form a band edge, spin–orbit coupling mixes them, which can shrink the spread between polarisations.", "The onsets share the error of HSE06's gap. In our tests on 150 semiconductors to which it gave 1 to 4 eV, HSE06 missed the measured gap by 0.3 eV on average, and was up to about 1 eV too narrow in ionic ones.", "The remaining notes are on the crystal's structure and ground state.", "The gap in r²SCAN+rVV10 is typically 20 to 30% too narrow, by our tests."], "caution": "Some of these results are doubtful; see the notes after them.", "structure": {"cell": {"a": 8.178, "b": 4.512, "c": 12.079}, "sites": [["Ba", "4c", 0.1869, 0.25, 0.0576], ["Sn", "4c", 0.0744, 0.25, 0.7468], ["O", "4c", 0.4713, 0.25, 0.6027], ["Te", "4c", 0.1472, 0.25, 0.3503]], "relaxed_in": "r²SCAN+rVV10", "starting_structure": "a calculated one from the Open Quantum Materials Database"}, "values": {"refractive_index_at_long_wavelengths": 3.03, "electronic_permittivity": 9.3, "refractive_index_at_589_nm": 3.98, "refractive_index_at_589_nm_by_polarisation": {"along a": 3.99, "along b": 5.15, "along c": 2.79}, "birefringence_at_long_wavelengths": 0.881, "birefringence_at_589_nm": 2.355, "abbe_number": null, "onset_of_direct_absorption_at_1_per_μm_eV": 1.59, "onset_above_band_gap_eV": 0.06, "onset_of_direct_absorption_at_10_per_μm_eV": 2.11, "direct_absorption_at_589_nm_per_μm": 9.8, "efficiency_of_an_ideal_solar_cell_0.5_μm_thick_by_direct_absorption_percent": 29.3}, "ground_state": {"method": "r²SCAN+rVV10", "program": "dft", "energy_above_hull_meV_per_atom": 44, "magnetic_order": "none"}, "notes_on_the_results": {"notes": ["Every transition is moved up by 0.20 eV, which makes the least direct gap 1.53 eV, as in HSE06. That is also its band gap.", "The transition across r²SCAN+rVV10's least direct gap, at Γ, is allowed: its Kane energy 2|p|²/m is 1.75 eV, as a mean over polarisations (5.3 along a, 0.00 along b and 0.00 along c).", "Some polarisation reaches 1 per μm at 1.53 eV, and at 2.33 eV all of them do, a spread of 0.80 eV. By axis, it is first reached at 1.53 eV along a, 1.67 eV along b and 2.33 eV along c.", "Up to 9 eV, the mean ε₂, smoothed by 0.1 eV, has peaks of 14 at 2.7 eV and 10 at 4.1 eV.", "Light of 589 nm lies above the direct gap, so the index there is the real part of a complex one, which we haven't tested and which can change fast with the wavelength. The mean index rises by 0.2812 from 656 to 486 nm, for an Abbe number of 10.6, which doesn't count, since the crystal absorbs at or near those wavelengths.", "The mean indices, the absorption, its onsets and the efficiency are from n and k averaged over the three principal polarisations, whose permittivities are the eigenvalues of the complex tensor. The electronic permittivity is the mean of those eigenvalues in the static limit, and so needn't be the mean index squared. At 589 nm the three polarisations have indices of 2.79, 3.99 and 5.15, and coefficients 4πk/λ of 0.54, 8.3 and 21 per μm. Where the polarisations differ much, a real film or powder can be far from their mean, depending on its grains' size and orientation.", "Sunlight (AM1.5G) offers 28.0 mA/cm² above the band gap of 1.53 eV, of which a film 500 nm thick on a mirror, with no reflection at its front, absorbs 25.9. With only the radiative loss of a perfect absorber with that gap, a film's efficiency would be 29.3%.", "Spin–orbit coupling, which is left out, narrows the least direct gap by 0.09 eV, and may move the onsets by as much."]}, "run_times": {"this_property": ["HSE06 single point with band energies (16 atoms, 54 k-points, bands at 5 k-points): 54 s on 32 vCPUs (AMD EPYC).", "r²SCAN+rVV10 single point with independent-particle optics, 2 runs (16 atoms, 36 k-points): 31 s (1 k-point for the optics, 45 empty bands) and 8.3 min (100 empty bands, k·p interpolation between the k-points) on 4 vCPUs (AMD EPYC).", "Together these used 64 vCPU-minutes."]}}